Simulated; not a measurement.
{"stack_from_the_bottom_up": "Mo(110) | HfAl(001)", "subject": "The electrical resistance and the adhesion of a clean, sharp join of two conductors, as at the floor of a via in a chip's wiring.", "series": ["Sharp joins with Mo(110) (what changes is the other conductor, and with it the match of the lattices)", "Sharp joins with HfAl(001) (what changes is the other conductor, and with it the match of the lattices)"], "method": {"structure": "Plane-wave PAW r²SCAN in our DFT code, at 0 K, with a smooth cutoff centred on 450 eV and no spin–orbit coupling. The slab has 112 atoms and 86 Å², with vacuum beyond it and a dipole correction. Its crystals share one plane lattice, at which each bulk was relaxed along the normal. Each lead's outer planes keep that bulk's spacing, and the upper ones move as one block. The rest was relaxed with 10 k-points in the plane and 0.2 eV of Gaussian smearing, without spin.", "search": "The learned potentials PET-MAD-XS and PET-MAD proposed forms, in 450 relaxations and short anneals. Those varied each crystal's translation and twin, and the number of each lead's atoms at its face (by whole formula units), which come from or go to its bulk. 2 of 2 independent searches ended within 0.01 J/m² of PET-MAD's lowest. r²SCAN relaxed 5 forms, and the lowest that kept both leads' crystals whole is given. The faces, their terminations and orientation, and the repeat were chosen, and not searched. The interfaces were kept sharp, so mixing and reaction weren't tried.", "resistance": "Landauer transmission at zero bias between two semi-infinite perfect crystals, from plane-wave PAW DFT in our DFT code, in r²SCAN, PBEsol, LAK (the meta-GGA of Lebeda, Aschebrock and Kümmel) and PBEsol+SOC (with spin–orbit coupling), all on one structure. The junction's potential comes from a slab of 232 atoms, with about 15 Å or more of each crystal, k-points that span 38 Å or more, a Gaussian smearing of 0.1 eV and no search for lower electronic states. Each crystal's potential comes from a bulk run of its own. The plane waves fade out smoothly around 450 eV in r²SCAN, 300 eV in PBEsol, 570 eV in LAK and 300 eV in PBEsol+SOC. The conductance per area, G, is averaged over the electrons' energies at 300 K, with the atoms at rest, and is summed over 74 inequivalent k-points in r²SCAN, on a fixed mesh of 12×12. With G₁ and G₂ the perfect crystals' ballistic conductances, the specific resistance is 1/G − (1/G₁ + 1/G₂)/2, a formula that takes the arriving electrons' directions to be randomised. 1 fΩ m² is 10⁻¹⁵ Ω m².", "adhesion": "The work of adhesion parts two materials. A bare lead is left with a perfect, pure face, for which any atoms come from or go to its bulk. Each half keeps the stack's plane lattice, and was shaken and relaxed by r²SCAN, with no search for reconstructions. The energies are single points with 20 k-points and 0.15 eV of smearing, extrapolated to none, each with a search for lower electronic states, which tries other magnetic orders in r²SCAN only. PBEsol and RPBE use r²SCAN's structures, scaled evenly to their own mean volume of the two leads."}, "checks_and_errors": {"resistance": "This method missed its lab check. On sharp joins of 27 pairs of elemental metals, the main method differed from the resistances measured in cold, mostly sputtered multilayers by a factor of 1.8 on average, with 16 too high, and several off by over threefold. A magnet counted by a quarter of the sum of its two spins' resistances. Without the 4 pairs that mix most in those samples the mean factor was 1.6. Where two pairs' measurements differ by over 75%, it ordered them rightly 83% of the time. Through a layer of h-BN it was many orders of magnitude under the one measurement, whose transferred sheet may not have been in clean contact. We found no usable measurement for a conducting liner, a residue or a compound's join. As a second code, SIESTA with TBtrans repeated 88 of our smaller junctions in PBEsol, on the same structures and by the same formula. Of those, 53 had a liner or residue, and 81 were drawn at random. It gave no result on 2 more. It hadn't finished 2 more. Our DFT code's whole resistance differed from SIESTA's by a median 1.9%, and by at most 17%.", "adhesion": "Works of adhesion missed our lab check, on 12 similar pairs, nearly all with Cu. Clean cells at 0 K differed from the measurements, most of which were made hot, by 99% of their size on average (10 too high).", "our_tests_of_these_stacks": "In 12 stacks, longer leads with refined k-points moved the resistance by under 4%, but by 9% through graphene. In eight, denser k-points moved the work by under 1%. Relaxing 4 Å more of each lead moved the work by up to 3%, and the resistance by up to 4% in six joins and by 5, 9 and 21% through three crystalline films. In 12 joins drawn at random, a search of twice the effort from another seed found a form over 0.01 J/m² lower once, by 0.02 J/m². Another orientation can change both values far more. ", "limits": "A real join is often rough, mixed or contaminated. A small repeat has no widely spaced misfit dislocations, and fixes the crystals' orientation and strain."}, "layers_in_r²SCAN": {"lower Mo": {"crystal": "bcc", "surface_cells": 12, "principal_strains_in_the_plane_percent": [2.6, -0.4], "strain_along_the_normal_percent": -0.9}, "upper HfAl": {"crystal": "CrB type", "axes_of_its_indices_A": [3.3, 10.8, 4.3], "surface_cells": 5, "principal_strains_in_the_plane_percent": [0.4, -2.5], "strain_along_the_normal_percent": 1.0, "least_angle_between_its_closest_rows_and_those_of_the_crystal_below_deg": 0}, "atoms_added_to_the_lower_and_the_upper_lead's_perfect_face": [0, 2]}, "resistance": {"by_method": {"r²SCAN": {"specific_resistance_fOhm_m2": 2.88, "conductance_per_fOhm_m2": 0.2212, "perfect_crystal's_ballistic_conductance_per_fOhm_m2": {"lower Mo": 1.13, "upper HfAl": 0.417}, "percent_of_channels_reflected": {"lower Mo": 80.4, "upper HfAl": 47.0}, "percent_that_must_reflect_for_want_of_a_channel_at_the_same_wavevector_of_this_cell": {"lower Mo": 64.0, "upper HfAl": 1.0}, "change_in_the_resistance_on_every_other_k_point_percent": 0.1}, "PBEsol": {"specific_resistance_fOhm_m2": 2.82, "conductance_per_fOhm_m2": 0.2243, "perfect_crystal's_ballistic_conductance_per_fOhm_m2": {"lower Mo": 1.17, "upper HfAl": 0.412}, "percent_of_channels_reflected": {"lower Mo": 80.9, "upper HfAl": 45.6}, "percent_that_must_reflect_for_want_of_a_channel_at_the_same_wavevector_of_this_cell": {"lower Mo": 65.0, "upper HfAl": 0.0}, "change_in_the_resistance_on_every_other_k_point_percent": -1.1}, "LAK": {"specific_resistance_fOhm_m2": 2.91, "conductance_per_fOhm_m2": 0.2205, "perfect_crystal's_ballistic_conductance_per_fOhm_m2": {"lower Mo": 1.09, "upper HfAl": 0.429}, "percent_of_channels_reflected": {"lower Mo": 79.7, "upper HfAl": 48.6}, "percent_that_must_reflect_for_want_of_a_channel_at_the_same_wavevector_of_this_cell": {"lower Mo": 61.0, "upper HfAl": 1.0}, "change_in_the_resistance_on_every_other_k_point_percent": -0.7}, "PBEsol+SOC": {"specific_resistance_fOhm_m2": 2.9, "conductance_per_fOhm_m2": 0.2184, "perfect_crystal's_ballistic_conductance_per_fOhm_m2": {"lower Mo": 1.16, "upper HfAl": 0.401}, "percent_of_channels_reflected": {"lower Mo": 81.1, "upper HfAl": 45.6}, "percent_that_must_reflect_for_want_of_a_channel_at_the_same_wavevector_of_this_cell": {"lower Mo": 65.0, "upper HfAl": 0.0}, "change_in_the_resistance_on_every_other_k_point_percent": -1.7}}, "range_across_methods_as_percent_of_their_mean": 3.2, "what_it_adds_to_a_via_of_10_by_10_nm_in_r²SCAN_ohm": 28.8, "specific_resistance_if_the_join_scattered_every_electron_at_random_from_r²SCAN's_leads_fOhm_m2": 1.64}, "adhesion": {"lower Mo | upper HfAl": {"work_of_adhesion_J_m2": {"r²SCAN": 3.86, "PBEsol": 4.05, "RPBE": 3.31}, "work_functions_of_the_parted_faces_in_r²SCAN_eV": {"lower half": 4.47, "upper half": 3.89}}}, "other_low_forms": [{"r²SCAN_energy_over_the_given_form_J_m2": 0.016, "r²SCAN_specific_resistance_fOhm_m2": 2.96}], "with_copper_for_comparison": {"Cu(111) | Mo(110)": {"specific_resistance_fOhm_m2": {"r²SCAN": 1.46, "PBEsol": 1.39, "LAK": 1.53}, "work_of_adhesion_J_m2": {"r²SCAN": 3.58, "PBEsol": 3.82, "RPBE": 2.85}}, "Cu(111) | HfAl(001)": {"specific_resistance_fOhm_m2": {"r²SCAN": 2.33, "PBEsol": 2.3, "LAK": 2.33, "PBEsol+SOC": 2.41}, "work_of_adhesion_J_m2": {"r²SCAN": 2.93, "PBEsol": 3.08, "RPBE": 2.32}}}, "bonds_and_charges_in_r²SCAN": {"lower Mo | upper HfAl": {"spacing_of_the_two_first_layers_A": 2.28, "their_ranges_of_heights_A": [0.18, 0.57], "pairs_of_the_two_materials": {"Mo-Al": {"shortest_A": 2.54, "within_3.19_A": {"per_nm2": 26.7, "mean_A": 2.87}}, "Mo-Hf": {"shortest_A": 2.8, "within_3.48_A": {"per_nm2": 26.7, "mean_A": 3.09}}}, "atoms_at_the_interface": {"lower Mo": {"Mo": {"atoms": 12, "mean_hirshfeld_moment_muB": 0.0}}, "upper HfAl": {"Hf": {"atoms": 6, "mean_hirshfeld_moment_muB": 0.0}, "Al": {"atoms": 6, "mean_hirshfeld_moment_muB": 0.0}}}}, "the leads' deeper relaxed planes": {"lower Mo": {"Mo": {"atoms": 24, "mean_hirshfeld_moment_muB": 0.0}}, "upper HfAl": {"Hf": {"atoms": 10, "mean_hirshfeld_moment_muB": 0.01}, "Al": {"atoms": 10, "mean_hirshfeld_moment_muB": 0.0}}}}, "notes": ["r²SCAN found moments of up to 0.3 μB in the stack and 0.3 μB in the upper half, counting the slab's far faces. The other methods' single points lost them, so those moments may be an artefact of r²SCAN."], "structure": {"about": "The relaxed slab. Its first 24 atoms and its next 20 are perfect crystal, which the lower and the upper lead continue.", "cell_A": [[9.6067, 0.0, 0.0], [3.4574, 8.9589, 0.0], [0.0, 0.0, 34.0]], "atoms_A": [["Mo", 6.404, 0.0, 8.708], ["Mo", 8.069, 2.24, 8.708], ["Mo", 9.734, 4.479, 8.708], ["Mo", 11.399, 6.719, 8.708], ["Mo", 0.0, 0.0, 8.708], ["Mo", 1.665, 2.24, 8.708], ["Mo", 3.33, 4.479, 8.708], ["Mo", 4.995, 6.719, 8.708], ["Mo", 3.202, 0.0, 8.708], ["Mo", 4.867, 2.24, 8.708], ["Mo", 6.532, 4.479, 8.708], ["Mo", 8.197, 6.719, 8.708], ["Mo", 8.006, 0.0, 6.5], ["Mo", 9.67, 2.24, 6.5], ["Mo", 1.729, 4.479, 6.5], ["Mo", 3.394, 6.719, 6.5], ["Mo", 1.601, 0.0, 6.5], ["Mo", 3.266, 2.24, 6.5], ["Mo", 4.931, 4.479, 6.5], ["Mo", 6.596, 6.719, 6.5], ["Mo", 4.803, 0.0, 6.5], ["Mo", 6.468, 2.24, 6.5], ["Mo", 8.133, 4.479, 6.5], ["Mo", 9.798, 6.719, 6.5], ["Hf", 1.447, 1.535, 24.424], ["Hf", 6.672, 5.119, 24.424], ["Hf", 11.898, 8.702, 24.424], ["Hf", 4.06, 3.327, 24.424], ["Hf", 9.285, 6.911, 24.424], ["Al", 6.543, 8.107, 24.424], ["Al", 8.312, 2.732, 24.424], ["Al", 3.931, 6.315, 24.424], ["Al", 5.699, 0.94, 24.424], ["Al", 10.924, 4.523, 24.424], ["Hf", 4.657, 8.056, 26.582], ["Hf", 6.425, 2.681, 26.582], ["Hf", 11.651, 6.265, 26.582], ["Hf", 3.813, 0.889, 26.582], ["Hf", 9.038, 4.473, 26.582], ["Al", 9.167, 1.485, 26.582], ["Al", 4.786, 5.068, 26.582], ["Al", 10.012, 8.652, 26.582], ["Al", 2.173, 3.277, 26.582], ["Al", 7.399, 6.86, 26.582], ["Mo", 1.633, 0.023, 15.287], ["Mo", 3.282, 2.235, 15.292], ["Mo", 4.908, 4.474, 15.282], ["Mo", 6.597, 6.722, 15.304], ["Mo", 4.8, 0.002, 15.32], ["Mo", 6.475, 2.254, 15.232], ["Mo", 8.148, 4.493, 15.292], ["Mo", 9.798, 6.715, 15.363], ["Mo", 11.438, 8.911, 15.353], ["Mo", 9.618, 2.205, 15.25], ["Mo", 11.3, 4.449, 15.411], ["Mo", 3.414, 6.743, 15.403], ["Mo", 3.204, -0.001, 13.124], ["Mo", 4.879, 2.233, 13.099], ["Mo", 6.535, 4.488, 13.105], ["Mo", 8.197, 6.729, 13.134], ["Mo", 9.857, 8.946, 13.126], ["Mo", 8.071, 2.237, 13.103], ["Mo", 9.746, 4.493, 13.141], ["Mo", 11.395, 6.701, 13.176], ["Mo", 3.461, 8.937, 13.115], ["Mo", 1.657, 2.254, 13.108], ["Mo", 3.32, 4.498, 13.145], ["Mo", 4.98, 6.716, 13.133], ["Mo", 4.803, -0.003, 10.915], ["Mo", 6.47, 2.239, 10.911], ["Mo", 8.136, 4.483, 10.924], ["Mo", 9.8, 6.718, 10.927], ["Mo", 11.461, 8.95, 10.93], ["Mo", 9.671, 2.241, 10.919], ["Mo", 1.728, 4.488, 10.923], ["Mo", 3.394, 6.716, 10.923], ["Mo", 1.6, -0.003, 10.922], ["Mo", 3.266, 2.241, 10.924], ["Mo", 4.928, 4.483, 10.921], ["Mo", 6.594, 6.724, 10.923], ["Hf", 5.117, 6.707, 17.746], ["Hf", 7.965, 1.955, 17.618], ["Hf", 3.325, 4.313, 17.678], ["Hf", 3.32, 0.3, 17.777], ["Hf", 9.484, 4.436, 17.872], ["Al", 0.223, 0.003, 17.498], ["Al", 5.089, 2.255, 17.408], ["Al", 9.671, 8.746, 17.569], ["Al", 1.506, 2.272, 17.301], ["Al", 8.021, 6.7, 17.514], ["Hf", 1.403, 1.586, 20.055], ["Hf", 6.665, 5.114, 20.115], ["Hf", 11.875, 8.743, 20.114], ["Hf", 4.133, 3.262, 20.251], ["Hf", 9.248, 6.977, 20.129], ["Al", 6.319, 7.954, 20.122], ["Al", 8.394, 2.829, 20.135], ["Al", 3.79, 6.23, 20.1], ["Al", 5.781, 0.996, 19.912], ["Al", 11.12, 4.642, 20.063], ["Hf", 4.594, 8.069, 22.335], ["Hf", 6.415, 2.716, 22.267], ["Hf", 11.63, 6.329, 22.336], ["Hf", 3.798, 0.876, 22.165], ["Hf", 9.052, 4.516, 22.256], ["Al", 9.174, 1.497, 22.259], ["Al", 4.784, 5.1, 22.291], ["Al", 9.993, 8.69, 22.246], ["Al", 2.149, 3.279, 22.27], ["Al", 7.382, 6.865, 22.261], ["Al", 6.559, 4.383, 17.349], ["Hf", 11.48, 6.738, 17.81]]}, "run_times": ["r²SCAN relaxation of a bulk crystal, in our DFT code (1 atoms): 4 s on 8 vCPUs (AMD EPYC).", "r²SCAN relaxation of a bulk crystal, in our DFT code (4 atoms): 27 s on 16 vCPUs (AMD EPYC).", "r²SCAN relaxation of the bulk crystals on their common plane lattice, in our DFT code (4 atoms): 30 s on 16 vCPUs (AMD EPYC).", "search for the stack's forms with the learned potentials PET-MAD-XS and PET-MAD, 2 runs (112 atoms): 604 to 811 s each on 16 vCPUs (AMD EPYC).", "r²SCAN relaxation of the stack, in our DFT code, 5 runs (110 to 112 atoms): 450 to 1,162 s each on 16 vCPUs (AMD EPYC, Intel Xeon).", "r²SCAN single point of a strained bulk crystal, in our DFT code (4 atoms): 72 s on 16 vCPUs (Intel Xeon).", "r²SCAN single point, in our DFT code, 2 runs (112 atoms): 149 to 159 s each on one H100.", "r²SCAN relaxation of one of the parted halves, in our DFT code, 2 runs (50 to 60 atoms): 192 to 204 s each on 16 vCPUs (Intel Xeon).", "r²SCAN single point, in our DFT code, 2 runs (50 to 60 atoms): 858 to 2,126 s each on 16 vCPUs (AMD EPYC, Intel Xeon 6975P-C).", "PBEsol relaxation of a bulk crystal, in our DFT code (1 atoms): 6 s on 8 vCPUs (AMD EPYC).", "PBEsol relaxation of a bulk crystal, in our DFT code (4 atoms): 23 s on 16 vCPUs (AMD EPYC).", "PBEsol single point, in our DFT code, 2 runs (50 to 60 atoms): 256 to 859 s each on 16 vCPUs (AMD EPYC, Intel Xeon).", "RPBE relaxation of a bulk crystal, in our DFT code (1 atoms): 6 s on 8 vCPUs (AMD EPYC).", "RPBE relaxation of a bulk crystal, in our DFT code (4 atoms): 27 s on 16 vCPUs (AMD EPYC).", "RPBE single point, in our DFT code, 2 runs (50 to 60 atoms): 358 to 432 s each on 16 vCPUs (AMD EPYC, Intel Xeon 6975P-C).", "PBEsol single point, in our DFT code (112 atoms): 36 s on one H100.", "RPBE single point, in our DFT code (112 atoms): 45 s on one H100.", "PBEsol single point of a strained bulk crystal, in our DFT code (4 atoms): 39 s on 16 vCPUs (Intel Xeon 6975P-C).", "RPBE single point of a strained bulk crystal, in our DFT code (4 atoms): 45 s on 16 vCPUs (Intel Xeon 6975P-C).", "r²SCAN transmission in our DFT code, 2 runs (232 atoms): 141 to 143 s each on one H100.", "PBEsol transmission in our DFT code (232 atoms): 118 s on one H100.", "LAK transmission in our DFT code (232 atoms): 403 s on one H100.", "PBEsol+SOC transmission in our DFT code (232 atoms): 730 s on one H100."]}